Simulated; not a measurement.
{"formula": "Cs2Ag2HfS4", "space_group": "C222", "property": "spin–orbit splittings at the band edges", "method": {"name": "r²SCAN with spin–orbit coupling", "program": "dft", "known_error": "In our tests on 11 semiconductors with no atom heavier than tellurium, r²SCAN's split-off energies were typically 5% under the measured ones (in Carrier and Wei, arXiv:cond-mat/0403409), while its gaps are usually too narrow, and its spin splittings have had only one test against measurement (Sakano et al., arXiv:1205.3005)."}, "notes": ["The bands, and so the gap, were made self-consistent with spin–orbit coupling, with no atom moved.", "Coordinates of k are in the reciprocal axes of the conventional cell.", "The remaining notes are on the crystal's structure and ground state.", "r²SCAN+rVV10 puts Cu's and Ag's filled d levels too high, so such a compound's gap is typically 0.6 to 1.1 eV too narrow, and can close."], "values": {"r²SCAN_gap_without_the_coupling_eV": 2.58, "r²SCAN_gap_with_the_coupling_eV": 2.56, "valence_top_at": "near k = (0.49, 0.13, 0.49)", "conduction_bottom_at": "zone-boundary point k = (0, 1, 0)", "valence_spin_splitting_meV": 10, "conduction_spin_splitting_meV": 0, "conduction_spin_splitting_coefficient_α_eV_Å": 0.11}, "structure": {"cell": {"a": 6.102, "b": 13.798, "c": 6.087}, "sites": [["Cs", "4k", 0.25, 0.25, 0.2731], ["Ag", "2a", 0, 0, 0], ["Ag", "2c", 0.5, 0, 0.5], ["Hf", "2b", 0, 0.5, 0], ["S", "8l", 0.2262, 0.3979, 0.7752]], "relaxed_in": "r²SCAN+rVV10", "starting_structure": "a calculated one, made by putting other elements into a structure from the Materials Project or the Crystallography Open Database and relaxing it with the learned potential PET-OMat"}, "ground_state": {"method": "r²SCAN+rVV10", "program": "dft", "energy_above_hull_meV_per_atom": 0, "magnetic_order": "none"}, "notes_on_the_results": {"notes": ["Without the coupling, neither edge is a threefold level that lies clear of the other bands, so no split-off energy is given.", "Spins at the valence edge: the band's two branches lie 10.0 meV apart. The edge lies 0.171 Å⁻¹ from the zone-boundary point k = (0.5, 0.5, 0.5), where time reversal makes them meet, and 5.0 meV higher than the band there. Near that point they part by 2αk, with α of 0.08 eV Å roughly along [3 1 0], 0.07 along [0 0 1], and next to nothing at right angles to both. But the edge lies in a direction in which they part far less, so it has been moved by something else, and no linear coefficient describes it.", "Spins at the conduction edge: the band's two branches lie within 1 meV of each other. Near the zone-boundary point k = (0, 1, 0) they part by 2αk, with a linear coefficient α of 0.11 eV Å along [1 0 0] and under 0.05 across it. The spins point towards the point or away from it, in a radial pattern, one way where k lies along [0 0 1] and the other way where it lies across that. Their component along any one axis makes up at most 78% of their squared length, with each direction of k weighted by its splitting squared. Rashba's pattern makes up 0% of the spins' squared length, with the same weights."]}, "run_times": {"this_property": ["r²SCAN single point, 2 runs (9 atoms): 6 s (36 k-points) and 12 s (144 k-points) on 4 vCPUs (AMD EPYC).", "r²SCAN single point with band energies, 2 runs (9 atoms, 36 k-points): 10 s (bands at 24 k-points) and 17 s (bands at 63 k-points) on 4 vCPUs (AMD EPYC).", "r²SCAN+SOC single point with band energies (9 atoms, 36 k-points, with a search for the band edges over many further k-points): 19 s on 16 vCPUs (AMD EPYC).", "Together these used 8.1 vCPU-minutes."]}}